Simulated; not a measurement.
{"formula": "Cu3Co4ZrO12", "space_group": "Im-3", "property": "band gap", "method": {"name": "HSE06, without phonons or spin–orbit coupling", "program": "The DFT code, with its own PAW data", "known_error": "We have no test on such magnets, and in our tests on 44 magnetic insulators of 3d metals HSE06 missed the measured gap by 0.7 eV on average."}, "notes": ["If this gap lies between the filled and the empty d levels of Co, HSE06 may overstate it, since in pyrite it sets such levels over 1 eV farther apart than GW does (Zhang and Jiang, 2021, Front. Chem. 9, 747972).", "The remaining notes are on the crystal's structure and ground state.", "r²SCAN binds monovalent Cu in oxides too weakly against divalent Cu and the metal, by about 0.1 eV for each Cu atom in our test against measurement. So it makes Cu₂O unstable against CuO and Cu, though the real one is stable.", "r²SCAN+U can choose the wrong magnetic order, or give one to a crystal that really has none."], "caution": "The crystal's structure or ground state is in some doubt; see the notes after the results.", "values": {"band_gap_eV": 0.74, "gap_type": null, "least_direct_gap_eV": null, "sizes_of_the_largest_moments_within_atomic_spheres_μB": {"Cu": 0.71}}, "structure": {"cell": {"a": 7.072}, "sites": [["Cu", "6b", 0, 0.5, 0.5], ["Co", "8c", 0.25, 0.25, 0.25], ["Zr", "2a", 0, 0, 0], ["O", "24g", 0, 0.1695, 0.2959]], "relaxed_in": "r²SCAN+U (U = 2.3 eV on Co)", "starting_structure": "a calculated one from the Open Quantum Materials Database"}, "ground_state": {"method": "r²SCAN+U", "program": "dft", "energy_above_hull_meV_per_atom": 77, "band_gap_eV": 0.0, "magnetic_order": "ferromagnetic"}, "notes_on_the_results": {"notes": ["By itself the majority spin has a gap of 0.74 eV, and the minority spin one of 1.68.", "The band edges were sought over the whole zone, but the least direct gap wasn't.", "HSE06's state is the lowest that the DFT code found in a search among other orbitals, spin states and valences, in the ground state's cell and magnetic order.", "It lies 13 meV per atom below the state that HSE06 reaches without a search, which has no gap.", "Atoms of Cu whose moments are alike in size in r²SCAN+U, at about 0.20 μB, have from 0.00 to 0.71 μB in it.", "Its electrons have less symmetry than the structure, which wasn't relaxed in that state.", "A distortion would probably widen the gap.", "The DFT code warns that a still lower state of the electrons may exist.", "The search can miss a lower state, and doesn't try orders of the charges or orbitals that need a larger cell.", "The gap is from a k-mesh of 125 points, and changes by under 1% on one of 343.", "The structure was relaxed as a metal's, since r²SCAN+U leaves it no gap.", "The remaining notes are on the crystal's structure and ground state.", "One compound that might be among its lowest competing phases, Cu₅Co₁₉O₃₂ (structure by analogy, space group R3m, with 56 atoms in its primitive cell), went uncalculated, so the energy above the hull may be too low.", "The ground state's Fermi level lies about 0.3 eV above a gap of about 0.8 eV, with 1 electron between them for every 20 atoms.", "The crystal comes out as a metal with its U, which suits insulators: a U favours moments, and an order of charges or orbitals that would open a gap can be missed."]}, "run_times": {"this_property": ["HSE06 single point (20 atoms, 5×5×5 k-mesh, spin-polarised): 14 min on 16 vCPUs (Intel Xeon).", "HSE06 search for a lower state of the electrons (20 atoms, 5×5×5 k-mesh, spin-polarised): 56 min on 16 vCPUs (Intel Xeon).", "HSE06 single point with a search for the band edges (20 atoms, 5×5×5 k-mesh, spin-polarised): 63 s on 16 vCPUs (Intel Xeon).", "HSE06 single point with a search for the band edges, on a denser k-mesh (20 atoms, 7×7×7 k-mesh, spin-polarised): 5.2 min on 16 vCPUs (Intel Xeon).", "Together these used 20 vCPU-hours."]}}